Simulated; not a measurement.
{"formula": "CdSnSCl2", "space_group": "Cmcm", "property": "band gap", "method": {"name": "HSE06, without phonons or spin–orbit coupling, but for the values that name the coupling", "program": "dft", "known_error": "In our tests on 150 semiconductors to which it gave 1 to 4 eV, HSE06 missed the measured gap by 0.3 eV on average, and was up to about 1 eV too narrow in ionic ones."}, "notes": ["The change that spin–orbit coupling makes to the gap is from HSE06 made self-consistent with it.", "Coordinates of k are in the reciprocal axes of the conventional cell."], "values": {"band_gap_eV": 3.31, "gap_type": "indirect", "valence_top_at": "zone-boundary point k = (0, 1, 0.5)", "conduction_bottom_at": "zone-boundary point k = (0, 1, 0)", "least_direct_gap_eV": 3.35, "least_direct_gap_at": "zone-boundary point k = (0, 1, 0)", "band_gap_with_spin_orbit_eV": 3.28, "least_direct_gap_with_spin_orbit_eV": 3.32}, "measured": ["Measured on CdSnSCl2 (orthorhombic): band gap 2.87 eV."], "structure": {"cell": {"a": 3.982, "b": 12.956, "c": 9.551}, "sites": [["Cd", "4a", 0, 0, 0], ["Sn", "4c", 0, 0.2957, 0.25], ["S", "4c", 0, 0.9309, 0.25], ["Cl", "8f", 0, 0.3602, 0.5431]], "relaxed_in": "r²SCAN+rVV10", "starting_structure": "a calculated one from the Open Quantum Materials Database"}, "ground_state": {"method": "r²SCAN+rVV10", "program": "dft", "energy_above_hull_meV_per_atom": 0, "band_gap_eV": 2.83, "band_gap_with_spin_orbit_eV": 2.82, "magnetic_order": "none"}, "run_times": {"this_property": ["HSE06 single point with band energies, 2 runs (10 atoms): 9 s (20 k-points, bands at 2 k-points) and 12 s (48 k-points, bands at 1 k-point) on 16 vCPUs (AMD EPYC).", "HSE06+SOC single point with band energies (10 atoms, 20 k-points, bands at 2 k-points): 54 s on 16 vCPUs (AMD EPYC).", "Together these used 20 vCPU-minutes."]}}